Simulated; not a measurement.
{"formula": "Ba3Ge2B6O16", "space_group": "P-1", "property": "lattice thermal conductivity", "of": {"temperature_K": 300}, "method": {"name": "the phonons' Boltzmann equation with three-phonon, four-phonon and isotope scattering, and wave-like tunnelling between branches, on forces from r²SCAN", "program": "The DFT code, phono3py 4.13 and FourPhonon 1.3, with our own scripts for the force constants", "known_error": "In our test of r²SCAN near 300 K on 44 crystals that are bonded in three dimensions, it lay typically 13% above single crystals' measured values and 50% above polycrystals', and one in ten was off by a factor of 2."}, "notes": ["The conductivity is a mean over directions, for the perfect lattice as it is at 0 K, whether or not that survives to this temperature.", "The force constants were fitted to the forces in 142 randomly displaced supercells, with Born charges found by perturbation theory with r²SCAN.", "The strongest bonds set the cubic forces' share, which says little of a loosely held atom.", "The carriers' medians are weighted by the heat that each mode carries, and that of the free path needn't be the product of the other two. These medians follow whichever modes still carry the heat, so more scattering can raise them.", "Branches are counted from the lowest at each wavevector.", "The phonons' mesh has 225 wavevectors, and a listed mode's share of the heat is that of all its equivalent wavevectors together. The modes nearest Γ also stand for the longer waves that the mesh misses, so their shares, and those of the lowest frequencies, depend on the mesh. The four-phonon rates are sampled at random, so the lifetime and share of a mode that is scattered mostly that way can be far off.", "Tunnelling between branches is in the conductivity, and is left out of the shares of the heat and of the medians.", "The grains' walls are taken to scatter every phonon. The values by axis within one grain have the bulk crystal's tunnelling.", "An element's sites are numbered in the order in which the structure lists them.", "Wavevectors q are in the reciprocal axes of the conventional cell.", "The remaining notes are on the crystal's structure and ground state.", "The gap in r²SCAN is typically 20 to 30% too narrow, by our tests."], "values": {"conductivity_W_per_m_K": 1.9, "conductivity_by_axis_W_per_m_K": {"a": 2.3, "b": 1.2, "c": 2.2}, "isotopically_pure_conductivity_W_per_m_K": 1.9, "conductivity_in_100_nm_grains_W_per_m_K": 1.6, "conductivity_by_axis_within_one_100_nm_grain_W_per_m_K": {"a": 2.0, "b": 1.0, "c": 1.9}, "frequency_below_which_heat_is_carried_in_100_nm_grains_cm-1": {"50%": 68, "90%": 265}, "percent_of_heat_by_the_lowest_three_branches_in_100_nm_grains": 51, "lattice_thermal_diffusivity_mm2_per_s": 0.89, "isochoric_heat_capacity_MJ_per_m3_K": 2.13, "heat_carriers": {"median_free_path_nm": 8.6, "median_speed_km_per_s": 2.4, "median_lifetime_ps": 4.1, "percent_of_heat_capacity_that_carries_half_the_heat": 1.1}, "frequency_below_which_heat_is_carried_cm-1": {"50%": 56, "90%": 240}, "percent_of_heat_by_frequency_cm-1": {"0 to 50": 43, "50 to 100": 27, "100 to 150": 10, "150 to 200": 7, "200 to 250": 4, "250 to 300": 4, "300 to 350": 2, "over 350": 4}, "percent_of_heat_by_branch": {"1": 21, "2": 26, "3": 12, "4": 4, "5": 2, "6": 2, "7 to 81": 34}, "modes_that_carry_the_most_heat": [{"branch": 1, "at": "q = (0, 0, 1/5)", "equivalent_wavevectors": 2, "frequency_cm-1": 21, "speed_km_per_s": 2.7, "lifetime_ps": 44, "percent_of_heat": 4.3}, {"branch": 2, "at": "q = (0, 0, 1/5)", "equivalent_wavevectors": 2, "frequency_cm-1": 31, "speed_km_per_s": 3.7, "lifetime_ps": 15, "percent_of_heat": 2.8}, {"branch": 2, "at": "q = (0, 1/5, 0)", "equivalent_wavevectors": 2, "frequency_cm-1": 29, "speed_km_per_s": 3.2, "lifetime_ps": 17, "percent_of_heat": 2.7}, {"branch": 3, "at": "q = (0, 1/5, 0)", "equivalent_wavevectors": 2, "frequency_cm-1": 44, "speed_km_per_s": 4.5, "lifetime_ps": 6.9, "percent_of_heat": 2.1}, {"branch": 1, "at": "q = (1/9, 0, 0)", "equivalent_wavevectors": 2, "frequency_cm-1": 20, "speed_km_per_s": 3.0, "lifetime_ps": 17, "percent_of_heat": 1.9}, {"branch": 1, "at": "q = (1/9, 0, 1/5)", "equivalent_wavevectors": 2, "frequency_cm-1": 30, "speed_km_per_s": 3.1, "lifetime_ps": 14, "percent_of_heat": 1.8}, {"branch": 2, "at": "q = (1/9, 0, 0)", "equivalent_wavevectors": 2, "frequency_cm-1": 27, "speed_km_per_s": 3.2, "lifetime_ps": 13, "percent_of_heat": 1.7}, {"branch": 1, "at": "q = (1/9, 1/5, 0)", "equivalent_wavevectors": 2, "frequency_cm-1": 34, "speed_km_per_s": 3.1, "lifetime_ps": 14, "percent_of_heat": 1.6}], "heat_capacity_weighted_anharmonic_linewidth_percent_of_frequency": 2.7, "cubic_forces_at_classical_thermal_displacements_percent_of_harmonic": 13, "four_phonon_percent_of_heat_carrying_phonons_scattering": 25, "tunnelling_percent_of_conductivity": 20}, "structure": {"cell": {"a": 5.107, "b": 7.649, "c": 8.636, "alpha": 77.4, "beta": 77.34, "gamma": 88.23}, "sites": [["Ba", "1a", 0, 0, 0], ["Ba", "2i", 0.1185, 0.5788, 0.7406], ["Ge", "2i", 0.2708, 0.1696, 0.558], ["B", "2i", 0.3093, 0.7559, 0.2948], ["B", "2i", 0.4604, 0.3044, 0.9729], ["B", "2i", 0.4702, 0.0918, 0.2464], ["O", "2i", 0.0178, 0.7178, 0.3717], ["O", "2i", 0.1944, 0.3221, 0.9956], ["O", "2i", 0.2673, 0.1765, 0.3556], ["O", "2i", 0.2899, 0.9555, 0.6783], ["O", "2i", 0.3668, 0.9392, 0.2034], ["O", "2i", 0.3707, 0.6333, 0.1805], ["O", "2i", 0.4129, 0.7749, 0.9027], ["O", "2i", 0.4604, 0.7031, 0.4261]], "relaxed_in": "r²SCAN", "starting_structure": "a measured one from the Crystallography Open Database"}, "ground_state": {"method": "r²SCAN", "program": "dft", "energy_above_hull_meV_per_atom": 0, "magnetic_order": "none"}, "notes_on_the_results": {"notes": ["The conductivity would be 39% higher without four-phonon scattering, and 1% lower in the relaxation-time approximation.", "Our own correction for the longest sound waves, which phono3py's mesh samples poorly, gives 12% of the conductivity.", "Tunnelling isn't calculated again for the mean values without four-phonon scattering, with one isotope of each element and in grains, but is held at 0.39 W/(m K).", "By the fitted force constants, the lowest optical mode at Γ is 65 cm⁻¹, with 46% of its kinetic energy on O (21% on O1) and 45% on Ba (30% on Ba1 and 15% on Ba2); and the lowest mode of the waves that double the cell, at q = (0, 1/2, 0), is 29 cm⁻¹, with 42% of its kinetic energy on Ba (28% on Ba1 and 14% on Ba2), 32% on O and 20% on Ge. Under 40 cm⁻¹ the fit can be off by tens of cm⁻¹, and can hide a weak instability.", "A separate calculation of its harmonic spectrum, by frozen waves, found no imaginary mode at its own wavevectors."]}, "run_times": {"this_property": ["Drawing of randomly displaced supercells: 4 s on 4 vCPUs (AMD EPYC).", "r²SCAN single point, 142 runs: from 6 s (81 atoms, 4 k-points) to 29 s (135 atoms, 6 k-points) on 16 vCPUs (AMD EPYC), summing to 34 min.", "r²SCAN single point, 4 runs: from 35 s (135 atoms, 1 k-point) to 40 s (81 atoms, 3 k-points) on 4 vCPUs (AMD EPYC), summing to 2.5 min.", "r²SCAN DFPT permittivity and Born charges with their ground state (27 atoms, 36 k-points, further k-points of its own for the field's response): 12 s on 16 vCPUs (AMD EPYC).", "phono3py and FourPhonon, phonon Boltzmann transport with three-phonon scattering and randomly sampled four-phonon processes, after a fit of force constants to given forces (27 atoms, 225 three-phonon q-points): 31 min on 16 vCPUs (AMD EPYC).", "Together these used 18 vCPU-hours."]}}